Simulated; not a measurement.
{"formula": "CdSiO3", "space_group": "P2_1/c", "property": "an error bar on a formation energy", "method": {"name": "BEEF-vdW's ensemble, starting from the crystal as relaxed in r²SCAN", "program": "VASP 6.6.1", "settings": {"compare": "elements"}, "run_in": "BEEF-vdW", "as_run": ["Energies in BEEF-vdW, by VASP. Each spread is one standard deviation over its ensemble of functionals, with the structures and densities held.", "The crystal was relaxed again in BEEF-vdW, and its volume grew by 4.9%."], "by_quantity": ["formation energy: BEEF-vdW, with its ensemble's spread"], "in_general": "The crystal, its elements and competing phases are relaxed in BEEF-vdW, which has an ensemble of variants (Wellendorff et al., 2012). All variants are GGAs with the same dispersion, so their spread misses shared errors. Of our 124 nonmagnetic compounds, 65% had a measured enthalpy within one spread. BEEF-vdW's formation enthalpies averaged 0.18 eV per atom too shallow for insulators, 0.12 for carbides, nitrides and borides, and about right for intermetallics. VASP gives the energies, their parts, forces and stresses, and ASE makes the ensemble's members from the parts. Our own scripts step the structures to their minima, take differences between phases, and work out the members' spread and shares."}, "notes": ["Energies in BEEF-vdW, by VASP. Each spread is one standard deviation over its ensemble of functionals, with the structures and densities held.", "It wasn't set against any competing phase."], "structure": {"cell": {"a": 6.977, "b": 7.279, "c": 15.084, "beta": 94.83}, "sites": [["Cd", "4e", 0.0121, 0.1241, 0.2485], ["Cd", "4e", 0.2506, 0.6282, 0.5996], ["Cd", "4e", 0.2538, 0.1203, 0.6017], ["Si", "4e", 0.2385, 0.1615, 0.91], ["Si", "4e", 0.2393, 0.5891, 0.9103], ["Si", "4e", 0.4536, 0.6238, 0.3014], ["O", "4e", 0.0425, 0.1239, 0.8463], ["O", "4e", 0.0419, 0.6291, 0.8486], ["O", "4e", 0.2261, 0.1198, 0.0132], ["O", "4e", 0.2309, 0.6289, 0.0145], ["O", "4e", 0.2984, 0.1243, 0.4003], ["O", "4e", 0.3049, 0.6242, 0.2136], ["O", "4e", 0.3173, 0.1254, 0.2044], ["O", "4e", 0.415, 0.6979, 0.8664], ["O", "4e", 0.4155, 0.0548, 0.8657]], "relaxed_in": "r²SCAN", "starting_structure": "a measured one from the Crystallography Open Database"}, "values": {"formation_energy_in_BEEF-vdW_in_eV_per_atom": -2.149, "spread_of_the_formation_energy_over_BEEF-vdW's_ensemble_in_eV_per_atom": 0.215}, "notes_on_the_results": {"notes": ["The crystal was relaxed again in BEEF-vdW, and its volume grew by 4.9%.", "Formation energy: −2.149 eV per atom, with a spread of 0.215, from hcp Cd (space group P6_3/mmc), Si (space group Fd-3m) and O₂ molecules."], "on_the_method": {"uncertainty_of_the_calculation": {"formation energy": "0.22 eV per atom"}}}, "run_times": {"this_calculation": ["VASP, BEEF-vdW single point, 2 runs (60 atoms): 8.0 min (8 k-points, light settings) and 12 min (24 k-points) on 32 vCPUs.", "The learned potential PET-OMat, finite-difference Hessian to precondition DFT's relaxation (60 atoms): 19 s on 4 vCPUs (Intel Xeon).", "VASP, BEEF-vdW relaxation (60 atoms, 8 k-points, 5 steps): 23 min on 32 vCPUs (AMD EPYC).", "VASP, BEEF-vdW single point with its error ensemble (60 atoms, 24 k-points): 13 min on 32 vCPUs (AMD EPYC).", "VASP, BEEF-vdW single point with its error ensemble, 3 runs (2 atoms): from 25 s (8×8×8 k-mesh) to 4.4 min (1 k-point, spin-polarised) on 16 vCPUs (AMD EPYC), summing to 5.7 min.", "Together these used 32 vCPU-hours."]}}